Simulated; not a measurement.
{"formula": "HfTi5Mn4", "space_group": "P4/mmm", "property": "magnetic ground state among collinear orders", "method": {"name": "r²SCAN", "program": "dft", "known_error": "On metals of V to Ni other than oxides and halides in our tests, it told rightly whether a magnet has a net moment or is an antiferromagnet in 82 of 96, made strong magnets' net moments 14% too large on average, and gave moments to 13 of 22 that have no magnetic order. Its competing phases and elements may have used any of our builds. Put on one zero, their energies agreed within 0.13 meV per atom in nine of ten, but about one magnetic run in fifty ended in another state."}, "notes": ["The moments are spins alone, and a site's is that within a sphere whose radius is about 0.4 of its atom's shortest bond.", "A label such as Ti1 counts that element's sites, in the structure's order.", "The values with spin–orbit coupling rest on a further run, with no atom moved and the spins started along c. All the others leave it out.", "Moments that are too large can reverse the polarisation's sign, as they do in iron.", "In our tests r²SCAN made most magnetic metals' net moments too large, a few by over half. A weak moment can be several times too large, and even a large one may not be real."], "caution": "Some of these results are doubtful; see the notes after them.", "values": {"magnetic_order": "ferrimagnetic", "kind_of_order_is_decided_in_this_method": false, "net_moment_μB_per_formula_unit": 2.98, "magnetisation_T": 0.23, "site_moments_μB": {"Hf": 0.11, "Ti1": -0.92, "Ti2": -0.45, "Ti3": -0.76, "Mn1": 1.37, "Mn2": 2.37}, "spin_polarisation_at_fermi_level_percent": -47, "with_spin_orbit": {"sizes_of_spin_moments_μB": {"Hf": 0.15, "Ti": {"from": 0.41, "to": 0.91}, "Mn": {"from": 1.38, "to": 2.37}}, "net_spin_moment_μB_per_formula_unit": 3.2}, "without_it_on_the_same_k_points": {"sizes_of_spin_moments_μB": {"Hf": 0.15, "Ti": {"from": 0.42, "to": 0.91}, "Mn": {"from": 1.4, "to": 2.37}}, "net_spin_moment_μB_per_formula_unit": 3.24}, "list_of_orders": [{"order": "the ground state's order (spins opposed in all of the Mn2–Ti1 pairs at 2.62 Å, none of the Mn2–Mn2 pairs at 3.01 Å, none of the Mn1–Mn1 pairs at 3.04 Å and none at 7.09 Å)", "energy_meV_per_magnetic_atom": 0}, {"order": "spins opposed in all of the Mn2–Ti1 pairs at 2.62 Å, none of the Mn2–Mn2 pairs at 3.01 Å, none of the Mn1–Mn1 pairs at 3.04 Å and all at 7.09 Å", "energy_meV_per_magnetic_atom": 2.1}, {"order": "spins opposed in all of the Mn2–Mn2 pairs at 3.01 Å, none of the Mn1–Mn1 pairs at 3.04 Å and all at 7.09 Å (no moment on Ti)", "energy_meV_per_magnetic_atom": 49}]}, "structure": {"cell": {"a": 3.041, "c": 16.152}, "sites": [["Hf", "1a", 0, 0, 0], ["Ti", "1d", 0.5, 0.5, 0.5], ["Ti", "2h", 0.5, 0.5, 0.1314], ["Ti", "2h", 0.5, 0.5, 0.3098], ["Mn", "2g", 0, 0, 0.2191], ["Mn", "2g", 0, 0, 0.4069]], "relaxed_in": "r²SCAN", "starting_structure": "a calculated one from the Alexandria database"}, "ground_state": {"method": "r²SCAN", "program": "dft", "energy_above_hull_meV_per_atom": 44}, "notes_on_the_results": {"notes": ["By their coarse meshes of k-points, the list's energies can be several meV off.", "The polarisation is averaged over about 0.1 eV, and is negative since it favours the minority spin.", "The magnetic order is undecided, since the lowest states are too close to rank with confidence. One of them has opposed spins and no net moment, and the values are for another.", "This is the lowest state found from 38 collinear starts. The list's distances and energies, per Mn, are from rougher runs with fewer k-points, on the structure relaxed from parallel spins. Some spins of a parallel start turned over by themselves, so there is no relaxed parallel state to compare with. The list leaves out further states, from +97 up."]}}